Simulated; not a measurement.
{"formula": "NpH4I5", "space_group": "P1", "property": "magnetic ground state among collinear orders", "method": {"name": "r²SCAN+rVV10", "program": "dft", "known_error": "On compounds of Ce, Yb and the actinides in our tests, it told rightly whether a magnet has a net moment or is an antiferromagnet in 29 of 41, and gave moments to 30 of 43 that have no magnetic order. Its competing phases and elements may have used any of our builds. Put on one zero, their energies agreed within 0.13 meV per atom in nine of ten, but about one magnetic run in fifty ended in another state."}, "notes": ["The moments are spins alone, and a site's is that within a sphere whose radius is about 0.4 of its atom's shortest bond.", "A label such as Np2 counts that element's sites, in the structure's order.", "The values with spin–orbit coupling rest on a further run, with no atom moved and the spins started along c. All the others leave it out. A small change in an actinide's spin doesn't show that the coupling matters little.", "A partly filled 5f shell has several states in r²SCAN, and a calculation can end in one that is up to 0.1 eV per atom above the lowest, with another gap and another ranking of the magnetic orders. An order of the 5f electrons can distort a crystal far more here than it really does: in our tests it strained a cubic one by 3.5%.", "The moments on neptunium are the spins alone, without the orbital moment, which opposes the spin and is usually as large or larger. The real moments on neptunium, and their order, may be quite different, or they may vanish.", "r²SCAN puts the filled 5f levels of neptunium too high and the empty ones too low, so the real gap may be much wider than r²SCAN's, as it was by 1.5 to 2 eV in our tests of three dioxides.", "With spin–orbit coupling a gap in r²SCAN+rVV10 is usually too narrow, so it needn't be nearer the real one than the gap without."], "caution": "Some of these results are doubtful; see the notes after them.", "values": {"magnetic_order": "ferrimagnetic", "kind_of_order_is_decided_in_this_method": false, "net_moment_μB_per_formula_unit": 0.0, "site_moments_μB": {"Np2": 3.8, "Np1": -3.62, "I2": 0.03, "I8": 0.03, "I6": -0.03}, "with_spin_orbit": {"sizes_of_spin_moments_μB": {"Np": {"from": 3.48, "to": 3.66}}}, "without_it_on_the_same_k_points": {"sizes_of_spin_moments_μB": {"Np": {"from": 3.62, "to": 3.8}}}}, "structure": {"cell": {"a": 7.096, "b": 8.552, "c": 11.301, "alpha": 111.97, "beta": 100.32, "gamma": 94.35}, "sites": [["Np", "1a", 0, 0, 0], ["Np", "1a", 0.4492, 0.5752, 0.4856], ["H", "1a", 0.1392, 0.0676, 0.7304], ["H", "1a", 0.2407, 0.0508, 0.7452], ["H", "1a", 0.3359, 0.1631, 0.0093], ["H", "1a", 0.3603, 0.074, 0.9801], ["H", "1a", 0.4205, 0.4009, 0.9546], ["H", "1a", 0.528, 0.4162, 0.9783], ["H", "1a", 0.918, 0.1451, 0.5339], ["H", "1a", 0.9951, 0.1093, 0.4996], ["I", "1a", 0.0355, 0.6016, 0.5862], ["I", "1a", 0.2219, 0.7008, 0.8649], ["I", "1a", 0.2285, 0.6427, 0.2138], ["I", "1a", 0.2341, 0.2147, 0.2843], ["I", "1a", 0.4386, 0.9217, 0.444], ["I", "1a", 0.5665, 0.3873, 0.6562], ["I", "1a", 0.6677, 0.9066, 0.7547], ["I", "1a", 0.7236, 0.8719, 0.122], ["I", "1a", 0.7694, 0.4897, 0.3248], ["I", "1a", 0.9663, 0.3496, 0.9813]], "relaxed_in": "r²SCAN+rVV10", "starting_structure": "a calculated one from the Alexandria database"}, "ground_state": {"method": "r²SCAN+rVV10", "program": "dft", "energy_above_hull_meV_per_atom": 84}, "notes_on_the_results": {"notes": ["By their coarse meshes of k-points, the list's energies can be several meV off.", "The crystal's relaxation began in space group I4 with 10 atoms in the primitive cell, and didn't keep that symmetry.", "The magnetic order is undecided, since a last start reached a state below the one that is given, and no other orders were tried there. Spins are opposed in all of the Np1–Np2 pairs at 5.97 Å and in all at 6.01 Å. The pairs that I bridges at over 140° are Np–I–Np at 5.97 Å (146°) and 6.01 Å (140°), all opposed.", "This is the lowest state, but for one that is told of below, found from 14 collinear starts. The list's distances and energies, per Np, are from rougher runs with fewer k-points, on one structure from earlier in the search, far from the final one. With the two compared states relaxed and with the full k-points, this state lies 102 meV per Np below parallel spins. In the list, the states at 0 and +3.3 are metals.", "This order ends lower than in the list, after a relaxation that strains the crystal by up to 25.2% and shifts atoms by up to 3.51 Å.", "A start with parallel spins that is relaxed from this order's structure ends 1.9 meV per Np below it, whether or not its spins stayed parallel, which leaves the order in doubt. So the larger difference holds a change of structure, and isn't only a coupling of the spins.", "The starting structure's symmetry leaves electrons in a partly filled degenerate level, which this order's lower symmetry splits. Parallel spins weren't found with it split alike, so the difference between the two isn't a coupling of spins alone.", "Spin–orbit coupling, which the search of orders leaves out, splits an f shell's levels by itself, so the real crystal may gain nothing by distorting.", "Relaxed from the opposed order's symmetrised structure, with the net moment held at 4 μB in the primitive cell, the crystal reaches a state with parallel spins that lies 78 meV per Np below the state that is given, with a gap of about 1.8 eV. So it would distort, and the values are the undistorted crystal's.", "The spins lie far apart for so large a coupling. So the final difference probably comes from a distortion or a state that only one of the orders reached."]}}